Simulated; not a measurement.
{"formula": "Fe3Ni12Cu", "space_group": "P4/mmm", "property": "Bader charges", "method": {"name": "r²SCAN, with Bader's analysis of the density", "program": "our DFT code", "known_error": "In our tests on over 100 crystals, our DFT code's and VASP's mean charges of an element differed by 0.01 e in the median, and by about 0.3 e at most, in perchlorates, where our DFT code's match a calculation with all the electrons."}, "notes": ["Sites are numbered by element in the order of the structure's list, and are given only where an element's atoms differ by 0.05 e or more.", "A Bader charge is not an oxidation state: in a salt it's usually smaller, and in an alloy it also counts how the atoms share the space.", "Our own script averages the atoms' charges, and gives any maximum of the density on a bond between two like atoms of a non-metal or metalloid to those atoms.", "Electrons between the atoms, as in an electride, count as an atom's unless the density has a maximum there.", "The remaining notes are on the crystal's structure and ground state.", "r²SCAN puts the magnetic metals Cr, Fe and Co too low in energy beside many of their compounds, so one that has been made can seem unstable, most of all where that element is among its competing phases.", "r²SCAN can give a metal moments that are too large, or that the real one lacks, and can choose the wrong order."], "values": {"mean_charges_e": {"Fe": 0.52, "Ni": -0.13, "Cu": 0.03}, "charges_of_unlike_sites_e": {"Ni1": -0.17, "Ni2": -0.03, "Ni3": -0.16, "Ni4": -0.17, "Ni5": -0.1}, "mean_basin_volumes_Å3": {"Fe": 10.0, "Ni": 11.0, "Cu": 10.6}}, "structure": {"cell": {"a": 3.512, "c": 14.021}, "sites": [["Fe", "1a", 0, 0, 0], ["Fe", "2g", 0, 0, 0.2525], ["Ni", "1c", 0.5, 0.5, 0], ["Ni", "1d", 0.5, 0.5, 0.5], ["Ni", "2h", 0.5, 0.5, 0.2496], ["Ni", "4i", 0, 0.5, 0.1251], ["Ni", "4i", 0, 0.5, 0.3742], ["Cu", "1b", 0, 0, 0.5]], "relaxed_in": "r²SCAN", "starting_structure": "a calculated one from the Alexandria database"}, "ground_state": {"method": "r²SCAN", "program": "our DFT code", "energy_above_hull_meV_per_atom": 10, "magnetic_order": "ferromagnetic"}, "run_times": {"this_property": ["Our DFT code, r²SCAN single point with Bader charges (16 atoms, 1,200 k-points, spin-polarised): 2.6 min on 16 vCPUs (Intel Xeon)."]}}